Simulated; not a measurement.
{"formula": "Na2AgIrF8", "space_group": "P2/m", "property": "relaxed structure and formation energy", "method": {"name": "r²SCAN", "program": "Our DFT code, and our DFT code for spin–orbit coupling, in r²SCAN's locally collinear form", "known_error": "On oxides and halides in our tests, it missed measured formation enthalpies by 0.07 eV per atom and volumes by 1% on average. Its competing phases and elements may have used any of our builds. Put on one zero, their energies agreed within 0.13 meV per atom in nine of ten, but about one magnetic run in fifty ended in another state."}, "notes": ["The values with spin–orbit coupling rest on a further run, with no atom moved and the spins started along c. All the others leave it out. In our tests on six compounds, our DFT code and VASP differed by 0.01 eV per atom on average in the coupling's effect on the formation energy.", "The hull is built from a list of measured and predicted phases of these elements, in the same method. Most of those were relaxed by a learned potential and then loosely by DFT, which in a few left the potential's cell as it was.", "In our tests the cohesive energies of 22 transition metals missed by 0.4 eV per atom on average, and a compound carries its elements' errors in proportion.", "A label such as F1 counts that element's sites, in the structure's order.", "The formation energy is relative to bcc Na, fcc Ag, fcc Ir and F₂ molecules.", "Our list of phases has no other structure of this formula, so none was compared.", "Its gap is called direct or indirect in the zone of the magnetic cell, which is twice as large as the crystal's primitive cell and folds its bands.", "The magnetic orders were compared without spin–orbit coupling, which is strong on Ir, and can change which is lowest.", "r²SCAN can choose the wrong magnetic order, or give one to a crystal that really has none."], "caution": "Some of these results are doubtful; see the notes after them.", "values": {"formation_energy_eV_per_atom": -2.081, "energy_above_hull_meV_per_atom": 15, "cohesive_energy_eV_per_atom": 3.68, "band_gap_eV": 0.46, "gap_is_direct": true, "least_direct_gap_eV": 0.46, "density_g_per_cm3": 4.84, "volume_Å3_per_atom": 14.24, "magnetic_order": "antiferromagnetic", "kind_of_order_is_decided_in_this_method": true, "net_moment_μB_per_formula_unit": 0.0, "formation_energy_with_spin_orbit_eV_per_atom": -2.109, "band_gap_with_spin_orbit_eV": 0.53, "dimensions_of_bonding": 3, "is_polar": false, "nearest_neighbours_Å": {"Ir–F": 1.92, "Ag–F": 2.02, "Na–F": 2.22}, "neighbours": {"Na": "6 F (2 at 2.22, 2 at 2.30 and 2 at 2.34 Å) [NaF₆ octahedron, angles 77 to 102°]", "Ag": "6 F (2 at 2.02 and 4 at 2.44 Å, the nearest two 180° apart)", "Ir": "6 F (2 at 1.92 and 4 at 1.94 Å) [IrF₆ octahedron, angles 82 to 98°]", "F1": "1 Ag at 2.02 Å and 2 Na at 2.22 Å", "F2": "1 Ir at 1.92 Å and 2 Na at 2.34 Å", "F3": "1 Ir at 1.94 Å, 1 Na at 2.30 Å and 1 Ag at 2.44 Å"}, "shortest_distances_of_other_pairs_Å": {"Na–Na": 3.47, "Ag–Ir": 3.54, "Na–Ag": 3.83, "Na–Ir": 3.86}, "lowest_mixture_of_other_formulas": [{"formula": "Na2IrF6", "space_group": "P4_2/mnm", "share_of_atoms": 0.75, "formation_energy_eV_per_atom": -2.352, "structure_is_from": "OQMD"}, {"formula": "AgF2", "space_group": "Pbca", "share_of_atoms": 0.25, "formation_energy_eV_per_atom": -1.328, "structure_is_from": "the Materials Project"}], "energy_above_that_mixture_meV_per_atom": 15}, "structure": {"cell": {"a": 4.91, "b": 7.075, "c": 4.923, "beta": 92.19}, "sites": [["Na", "2i", 0, 0.2453, 0], ["Ag", "1g", 0.5, 0, 0.5], ["Ir", "1h", 0.5, 0.5, 0.5], ["F", "2m", 0.2064, 0, 0.201], ["F", "2n", 0.223, 0.5, 0.2129], ["F", "4o", 0.3159, 0.2937, 0.6752]], "relaxed_in": "r²SCAN", "before_relaxation": {"source": "a calculated one from the Alexandria database", "space_group": "P2/m", "cell": {"a": 4.961, "b": 7.24, "c": 5.102, "beta": 92.82}, "sites": [["Na", "2i", 0, 0.2427, 0], ["Ag", "1g", 0.5, 0, 0.5], ["Ir", "1h", 0.5, 0.5, 0.5], ["F", "2m", 0.2078, 0, 0.1992], ["F", "2n", 0.2285, 0.5, 0.2107], ["F", "4o", 0.3098, 0.3001, 0.6694]]}}, "notes_on_the_results": {"notes": ["DFT reaches this structure both by itself and after a learned potential has taken the relaxation's first steps. No distortion of lower symmetry was looked for, except any that an order of spins or orbitals brings, so the crystal may be unstable against one.", "The crystal's structure is within 0.1 Å of space group Cmmm.", "Through its 6 F, Na shares edges with 2 Na, and corners with 4 Ag and 4 Ir. Through its 6 F, Ag shares edges with 2 Ir, and corners with 8 Na. Through its 6 F, Ir shares edges with 2 Ag, and corners with 8 Na.", "Without a U, the gap in r²SCAN of a compound with moments on an open d shell can be several times too narrow.", "The two runs' gaps are 0.56 eV with the coupling and 0.49 eV without it, and the gap that is given adds that change to the ground state's own. The spins' common axis was held where it started, and another may be lower in energy.", "With spin–orbit coupling, Ir's spin density can point many ways within each atom, and r²SCAN has no unique form for that. The run with it takes the locally collinear form, which follows the spin's direction at each point. The gap and Ir's spin can depend strongly on that choice, and on the code. The projected form, which is our DFT code's default and takes only the spin along one axis, tends to give narrower gaps, and the multicollinear form wider ones. None is known to be the most accurate. We haven't tested this form's energies or densities of states against another code."]}, "run_times": {"relaxation_and_ground_state": ["The learned potential PET-MAD, first guess at the structure, which DFT may not use (12 atoms): 8 s on 4 vCPUs (AMD EPYC).", "Our DFT code, r²SCAN single point, 9 runs (12 atoms): from 11 s (64 k-points, spin-polarised, light settings) to 21 s (72 k-points, spin-polarised, light settings) on 4 vCPUs (Intel Xeon), summing to 2.5 min.", "Our DFT code, r²SCAN single point, 13 runs (spin-polarised): from 7 s (24 atoms, 36 k-points, light settings) to 32 s (48 atoms, 16 k-points, light settings) on 16 vCPUs (Intel Xeon), summing to 3.1 min.", "Our DFT code, r²SCAN relaxation, 6 runs: from 12 s (12 atoms, 216 k-points, spin-polarised, 2 steps) to 41 s (12 atoms, 216 k-points, 12 steps) on 16 vCPUs (Intel Xeon), summing to 2.1 min.", "Our DFT code, r²SCAN single point with band energies, 2 runs (24 atoms, 108 k-points, spin-polarised): 22 s (bands at 21 k-points) and 45 s (bands at 125 k-points) on 16 vCPUs (Intel Xeon).", "Our DFT code, r²SCAN single point with band energies (24 atoms, 36 k-points, bands at 12 k-points, spin-polarised): 10 s on 16 vCPUs (Intel Xeon).", "Our DFT code, r²SCAN+SOC single point with band energies (24 atoms, 36 k-points, bands at 12 k-points, with a search for the band edges over many further k-points): 1.9 min on 16 vCPUs (Intel Xeon).", "Together these used 2.4 vCPU-hours."]}}